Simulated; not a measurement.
{"formula": "Hf5Ru6Al", "space_group": "Immm", "property": "relaxed structure and formation energy", "method": {"name": "r²SCAN", "program": "dft", "known_error": "On alloys and other crystals with few anions or none in our tests, it missed measured formation enthalpies by 0.05 eV per atom and volumes by 1.5% on average. Its competing phases and elements may have used any of our builds. Put on one zero, their energies agreed within 0.13 meV per atom in nine of ten, but about one magnetic run in fifty ended in another state."}, "notes": ["A learned potential took the relaxation's first steps, and DFT finished it. No distortion of lower symmetry was looked for, except any that an order of spins or orbitals brings, so the crystal may be unstable against one.", "The values with spin–orbit coupling rest on a further run, with no atom moved. All the others leave it out.", "The hull is built from a list of measured and predicted phases of these elements, in the same method. Most of those were relaxed by a learned potential and then loosely by DFT, which in a few left the potential's cell as it was.", "In our tests the cohesive energies of 22 transition metals missed by 0.4 eV per atom on average, and a compound carries its elements' errors in proportion.", "The states at the Fermi level are averaged over about 0.1 eV.", "A label such as Hf1 counts that element's sites, in the structure's order.", "The formation energy is relative to hcp Hf, hcp Ru and fcc Al.", "Our list of phases has no other structure of this formula, so none was compared."], "structure": {"cell": {"a": 4.513, "b": 6.397, "c": 13.54}, "sites": [["Hf", "2a", 0, 0, 0], ["Hf", "4i", 0, 0, 0.3402], ["Hf", "4j", 0.5, 0, 0.1681], ["Ru", "4h", 0, 0.2505, 0.5], ["Ru", "8l", 0, 0.2506, 0.1663], ["Al", "2d", 0.5, 0, 0.5]], "relaxed_in": "r²SCAN", "before_relaxation": {"source": "a calculated one from the Alexandria database", "space_group": "Immm", "cell": {"a": 4.538, "b": 6.416, "c": 13.603}, "sites": [["Hf", "2a", 0, 0, 0], ["Hf", "4i", 0, 0, 0.3401], ["Hf", "4j", 0.5, 0, 0.1682], ["Ru", "4h", 0, 0.2504, 0.5], ["Ru", "8l", 0, 0.2506, 0.1662], ["Al", "2d", 0.5, 0, 0.5]]}}, "values": {"formation_energy_eV_per_atom": -0.861, "energy_above_hull_meV_per_atom": 0, "cohesive_energy_eV_per_atom": 6.96, "band_gap_eV": 0.0, "states_at_fermi_level_per_eV_per_atom": 0.19, "unenhanced_sommerfeld_coefficient_mJ_per_K2_per_mol_of_atoms": 0.44, "density_g_per_cm3": 12.96, "volume_Å3_per_atom": 16.29, "magnetic_order": "none", "formation_energy_with_spin_orbit_eV_per_atom": -0.868, "band_gap_with_spin_orbit_eV": 0.0, "states_at_fermi_level_with_spin_orbit_per_eV_per_atom": 0.19, "dimensions_of_bonding": 3, "is_polar": false, "nearest_neighbours_Å": {"Hf–Ru": 2.69, "Ru–Al": 2.76}, "neighbours": {"Hf1": "8 Ru at 2.76 Å, 2 Al at 3.20 Å and 4 Hf at 3.21 Å", "Hf2": "8 Ru (2 at 2.69, 4 at 2.77 and 2 at 2.85 Å), 2 Al at 3.13 Å and 4 Hf (2 at 3.20 and 2 at 3.24 Å)", "Hf3": "8 Ru (2 at 2.75, 4 at 2.77 and 2 at 2.78 Å) and 6 Hf (2 at 3.20, 2 at 3.21 and 2 at 3.24 Å)", "Ru1": "6 Hf (2 at 2.69, 2 at 2.76 and 2 at 2.78 Å), 2 Al at 2.77 Å and 6 Ru (5 at 3.19 and 1 at 3.21 Å)", "Ru2": "7 Hf at 2.75 to 2.85 Å, 1 Al at 2.76 Å and 6 Ru (3 at 3.19, 2 at 3.20 and 1 at 3.21 Å)", "Al": "8 Ru (4 at 2.76 and 4 at 2.77 Å) and 6 Hf (4 at 3.13 and 2 at 3.20 Å)"}, "lowest_mixture_of_other_formulas": [{"formula": "Hf3Ru4Al", "space_group": "R-3m", "share_of_atoms": 0.667, "formation_energy_eV_per_atom": -0.85, "structure_is_by_analogy": true}, {"formula": "HfRu", "space_group": "Pm-3m", "share_of_atoms": 0.333, "formation_energy_eV_per_atom": -0.864, "structure_is_from": "the Materials Project"}], "energy_above_that_mixture_meV_per_atom": -6}, "notes_on_the_results": {"notes": ["The relaxed crystal is itself among the listed phases, one from Alexandria.", "No lower state came from starting with parallel spins."]}, "run_times": {"relaxation_and_ground_state": ["The learned potential PET-MAD, first guess at the structure, which DFT may not use (12 atoms): 12 s on 4 vCPUs (AMD EPYC).", "r²SCAN single point, 4 runs (12 atoms): from 16 s (160 k-points, light settings) to 27 s (160 k-points, spin-polarised, light settings) on 4 vCPUs (AMD EPYC), summing to 86 s.", "r²SCAN single point (12 atoms, 480 k-points): 22 s on 16 vCPUs (AMD EPYC).", "r²SCAN relaxation (12 atoms, 192 k-points, 5 steps): 16 s on 16 vCPUs (AMD EPYC).", "r²SCAN single point with band energies (12 atoms, 240 k-points, bands at 220 k-points): 21 s on 16 vCPUs (AMD EPYC).", "r²SCAN single point with density of states (12 atoms, 135 k-points, 1,080-point k-mesh for the density of states): 14 s on 16 vCPUs (AMD EPYC).", "r²SCAN+SOC single point with density of states (12 atoms, 135 k-points, 1,080-point k-mesh for the density of states): 69 s on 16 vCPUs (AMD EPYC).", "Together these used 44 vCPU-minutes."]}}